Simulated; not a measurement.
{"formula": "Na3In(PO4)2", "space_group": "C2/m", "property": "band gap", "method": {"name": "HSE06, without phonons or spin–orbit coupling, but for the values that name the coupling", "program": "dft", "known_error": "In our tests on crystals other than halides to which it gave 4 to 6 eV, HSE06 missed 14 measured band gaps by 0.4 eV on average, nearly always too narrow, and 28 edges of absorption by as much, either way."}, "notes": ["Coordinates of k are in the reciprocal axes of the conventional cell."], "structure": {"cell": {"a": 8.636, "b": 5.465, "c": 7.023, "beta": 90.14}, "sites": [["Na", "2a", 0, 0, 0], ["Na", "4i", 0.3104, 0, 0.7852], ["In", "2c", 0, 0, 0.5], ["P", "4i", 0.3469, 0, 0.2774], ["O", "4i", 0.2454, 0, 0.4571], ["O", "4i", 0.2494, 0, 0.0989], ["O", "8j", 0.0452, 0.2701, 0.7214]], "relaxed_in": "r²SCAN", "starting_structure": "a measured one from the Crystallography Open Database"}, "values": {"band_gap_eV": 5.37, "gap_type": "indirect", "valence_top_at": "zone-boundary point k = (1, 0, 0)", "conduction_bottom_at": "Γ", "least_direct_gap_eV": 5.68, "least_direct_gap_at": "Γ", "band_gap_with_spin_orbit_eV": 5.37}, "ground_state": {"method": "r²SCAN", "program": "dft", "energy_above_hull_meV_per_atom": 0, "band_gap_eV": 4.24, "magnetic_order": "none"}, "notes_on_the_results": {"notes": ["Spin–orbit coupling doesn't change the gap in r²SCAN on this structure, and so is taken not to change HSE06's.", "The remaining notes are on the crystal's structure and ground state.", "The crystal's relaxation began in space group P2_1/m with 28 atoms in the primitive cell, and ended within 0.03 Å of the higher symmetry of space group C2/m."]}, "run_times": {"this_property": ["HSE06 single point with band energies (14 atoms, 36 k-points, bands at 3 k-points): 13 s on 16 vCPUs (AMD EPYC).", "r²SCAN+SOC single point with band energies (14 atoms, 64 k-points, with a search for the band edges over many further k-points): 14 s on 16 vCPUs (AMD EPYC).", "Together these used 7.2 vCPU-minutes.", "Of these, the runs added for a study of the band edges with spin–orbit coupling (methods run: r²SCAN+SOC) used 3.7 vCPU-minutes.", "A calculation may also rest on runs that weren't added for it."]}}